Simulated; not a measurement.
{"formula": "PuSeS", "space_group": "P2_1/c", "property": "orbital make-up of the electronic states", "method": {"name": "r²SCAN, with Löwdin's projections of the states", "program": "our DFT code", "known_error": "In our tests on 61 crystals, our DFT code and VASP agreed within 0.05 eV on a centre and 1 point on a share nine times in ten, but another choice of orbitals often changes a share by 10 to 60% of itself, and typically moves a centre by 0.1 eV, or by 0.3 for an early metal's d and 0.7 for a metal's p."}, "notes": ["Our DFT code projects the states on free atoms' orbitals, made orthogonal by Löwdin's method, and our own script averages over energy, so counts and shares are approximate.", "A shell's centre is the mean energy of the middle 80% of its filled states, over all its element's atoms, and its marks are the means around their 10% and 90% points. Its count includes its share of the bonds, so a formally empty shell has one too.", "Energies are from the Fermi level, and states are counted down to −12 eV, or −17 for Pu 6d, Se 4p and S 3p. A shell may have gaps between its marks, so its centre is a mean and needn't be a level. Weight in a distant band can pull a mark far out, and the centre too.", "In reality the 5f states of Pu are much changed by spin–orbit coupling and by correlation, which are left out, so their figures are only a rough guide.", "Densities of states are of both spins, and are converged to about 5%, except beside narrow peaks and in dips. Those at the Fermi level are averaged over about 0.1 eV, so beside a steep edge they take in its tail.", "The rest of the states lies in shells that aren't named, such as most elements' outer s, or in no orbital, as between the atoms. Most metals' empty p shells aren't projected on, so their neighbours' counts and shares take in part of that weight.", "The d shell of Pu is wide enough to take in part of the neighbours' states, so its weight in the filled states and at the Fermi level can be too high.", "These states are calculated without spin–orbit coupling, which would split Se 4p.", "The remaining notes are on the crystal's structure and ground state.", "A partly filled 5f shell has several states in r²SCAN, and a calculation can end in one that is up to 0.1 eV per atom above the lowest, with another gap and another ranking of the magnetic orders.", "r²SCAN puts the filled 5f levels of plutonium too high and the empty ones too low, which can close a gap, and then makes its magnetic order unreliable.", "r²SCAN can give a metal moments that are too large, or that the real one lacks, and can choose the wrong order."], "caution": "The crystal's structure or ground state is in some doubt; see the notes after the results.", "values": {"filled_shells": {"Pu 6d": {"electrons_per_atom": 2.0, "centre_eV": null, "lower_mark_eV": null, "upper_mark_eV": -2.2}, "Pu 5f": {"electrons_per_atom": 5.3, "centre_eV": -1.24, "lower_mark_eV": -2.5, "upper_mark_eV": -0.6}, "Se 4p": {"electrons_per_atom": 4.1, "centre_eV": -3.79, "lower_mark_eV": -6.4, "upper_mark_eV": -1.3}, "S 3p": {"electrons_per_atom": 4.5, "centre_eV": -3.58, "lower_mark_eV": -5.0, "upper_mark_eV": -2.3}}, "states_at_the_fermi_level_per_eV_per_atom": 0.64, "mean_states_per_eV_per_atom_in_ranges_from_the_fermi_level": {"−1.5 to 0 eV": 0.99, "−0.3 to 0 eV": 0.26, "0 to 0.3 eV": 0.92, "0 to 1.5 eV": 0.58}, "shares_at_the_fermi_level_percent": {"Pu 5f": 82, "Se 4p": 10, "Pu 6d": 5, "S 3p": 2, "the rest": 2}, "states_at_the_fermi_level_per_eV_per_atom_of_its_element": {"Pu 6d": 0.097, "Pu 5f": 1.57, "Se 4p": 0.18, "S 3p": 0.029}}, "structure": {"cell": {"a": 8.234, "b": 4.051, "c": 8.093, "beta": 90.12}, "sites": [["Pu", "4e", 0.2106, 0.2319, 0.3731], ["Se", "4e", 0.4987, 0.7011, 0.3793], ["S", "4e", 0.1367, 0.743, 0.1249]], "relaxed_in": "r²SCAN", "starting_structure": "a calculated one from the Open Quantum Materials Database"}, "ground_state": {"method": "r²SCAN", "program": "our DFT code", "energy_above_hull_meV_per_atom": 4, "magnetic_order": "ferromagnetic"}, "notes_on_the_results": {"notes": ["Part of Pu 6d lies far down, among the s bands, which pull its lower mark down to −13.5 eV, and can pull its centre too, which comes out at −5.65 eV, so neither is given as a value.", "Within 1.5 eV of the Fermi level the density of states, per eV and atom and averaged over about 0.1 eV, is highest (1.88) at −1.10 eV. It stays above half of that from −1.78 to −0.53 eV, which reaches beyond those 1.5 eV. Within 1.5 eV of the Fermi level it is lowest (0.15) at +0.85 eV.", "The remaining notes are on the crystal's structure and ground state.", "The ground state's moments on plutonium are the spins alone, without the orbital moments that spin–orbit coupling brings. The real moments on plutonium, and their order, may be quite different, or they may vanish."]}, "run_times": {"this_property": ["Our DFT code, r²SCAN single point with density of states (12 atoms, 225 k-points, 1,024-point k-mesh for the density of states, spin-polarised): 3.5 min on 16 vCPUs (Intel Xeon)."]}}